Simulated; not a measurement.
{"property": "core-level binding energies and their shifts (XPS)", "surface": "bare 4H-SiC(11-20)", "species": "HF (hydrogen fluoride), after a reaction on the surface. It is split into F (bonded to the surface's Si) and H (bonded to the surface's C). Within the adsorbate 1 F–H bond opened.", "structure_from": "r²SCAN+rVV10 in our DFT code relaxed it, after a search with a learned potential. That search was for the whole adsorbate and met this product on the way, so other products may lie lower, and the barrier to it wasn't calculated. In that functional it lies at -3.94 eV from the clean slab and the free adsorbate.", "series": ["Core levels of the products of the adsorption of the hydrides of C, N, O and F on bare 4H-SiC(11-20), changing the element", "Core levels of the products of the adsorption of the hydrogen halides on bare 4H-SiC(11-20), changing the halogen", "Core levels of the products of the adsorption of HF on the bare nonpolar faces of hexagonal semiconductors, changing the compound"], "slab": "The slab was cut from the bulk crystal, with 7 atomic layers and a bare, relaxed back. The lowest 3 are held. The best arrangements from annealing with the learned potential PET-MAD-S were at most 0.01 eV lower in DFT. Here its cell has 56 Si, 56 C, F and H in all, on 1.07 nm², which makes 0.93 of the added species per nm².", "definition": "A binding energy is the energy that takes one electron out of that atom's core shell, with the other electrons relaxed and the nuclei held, as in the main line of an X-ray photoelectron spectrum (XPS). It counts from the clean face's vacuum level, with the substrate's own lines held where they are on the clean face, as spectra are aligned in practice. A measured spectrum counts from the sample's Fermi level, and so lies several eV lower, so it's the distances between the lines here, the substrate's included, that compare with one. A shift is this line less the other, so that a positive one is a higher binding energy. Its initial-state part is the change in the depth of the shell's Kohn–Sham level without a hole, and its final-state part is the rest, which is negative where the hole is better screened. Satellites, multiplets and vibrations are left out.", "method": "Plane-wave PAW DFT in VASP 6.6.1, in r²SCAN, HSE06 and PBEsol, all on that one structure, with a cutoff of 450 eV, real-space projectors, Gaussian smearing of 0.05 eV, a shifted 2×2 mesh, and the Coulomb kernel cut off across the vacuum. The PAW files are Si_GW, C, F and H. Each energy is the difference of two self-consistent total energies, with and without the hole (ΔSCF). The hole is spherical and has no spin, and the rest of the core is frozen. The runs have no spin. The electron leaves the slab. Our own classical correction turns the thin slab, with a hole in every cell, into a thick solid with one hole. It treats the hole as a charge in a layered dielectric (after Komsa and Pasquarello, Phys. Rev. Lett. 110, 095505, 2013), whose permittivity is the slab's own answer to a field in r²SCAN. With a hole the bands' fillings are held, with few or no empty bands, so VASP's warnings of too few bands and of their order are expected. The energy is minimised until a step gains under 3 meV, or for at most 16 steps (twice, if those still gain over 30), in PBEsol from the ground state's orbitals, and then in each other functional from the last one's. That aims at the state which grows out of the ground state, though where the hole pulls an empty level down, electrons can drift into it. HSE06 took one point of that mesh, plus r²SCAN's change from there to the whole mesh. Charges are Bader's, from critic2, and count the hole's own. They're only a rough guide to a shift, since a hole makes its atom's basin swell, and the border between two atoms of one element moves easily. So a species' gain of Bader electrons overstates what the hole draws from the slab, most of all where its atom is bonded to the surface. A bond here is a distance within about 0.4 Å of the sum of two covalent radii.", "scale": "The calculation gives only differences, so each functional is made to match one measured line of each element, which no shift depends on: F 1s at 694.31 eV in HF gas (as given by Beach, 1985); Si 2p3/2 at 107.1 eV in SiH4 gas (our estimate from the 107.3 eV that Ozaki et al., 2016 give for Si 2p, which we take for the doublet's centre); C 1s at 290.84 eV in CH4 gas (as given by Wang and Chong, 2025).", "known_errors": "Our lab check was on bare and ended faces of Si, Ge, diamond and SiC, small organic molecules on Si and Ge, and bare III–V faces. r²SCAN missed 31 measured shifts between two lines of one element in one sample by 0.12 eV on average, or 25% of their mean size (HSE06 by 0.12 eV and PBEsol by 0.14 eV), and by 0.6 at most, and had the right sign in 24 of the 25 of 0.2 eV or more. It missed 6 distances between lines of unlike elements by 0.17 eV on average, or 0.06% (HSE06 by 0.16 eV and PBEsol by 0.24 eV), and by 0.3 at most. In a change of those from one species or surface to another it missed by 0.23 eV, or 25% of the changes' mean size. That met our own marks. On the molecules by which we chose the PAW files, r²SCAN's shifts differed on average from those of all-electron PySCF, whose whole core relaxes, by 0.03 eV for F (3%; 8 molecules; 0.01 eV in the final-state part alone), 0.18 eV for Si (7%; 6 molecules; 0.11 eV in the final-state part alone) and 0.05 eV for C (1%; 10 molecules; 0.03 eV in the final-state part alone). In tests on a few insulators and semiconductors, a line moved by 0.03 eV on average and 0.16 at most with the holes twice as far apart, at the same coverage (21 holes, in PBEsol); by 0.03 eV on average and 0.10 at most with a thicker slab (9 holes, in PBEsol); by 0.01 eV on average and 0.08 at most with a finer k-mesh (15 holes, in PBEsol); by 0.03 eV on average and 0.13 at most with a cutoff of 600 eV and exact projectors (9 holes, in r²SCAN). Between our thin slabs of one compound, the distance of the substrate's own lines from each other varies by up to about 0.4 eV (0.7 in SrTiO₃). No shift of a surface species from a free molecule was checked against measurements, and such a one also has the error of the face's vacuum level. The lines are for this coverage, and include the field of the species in the other cells. In three PBEsol tests outside metals, a quarter of the coverage moved a line by 0.14 to 0.37 eV, or 14 to 27% of the species' change to the vacuum level. A line also depends on its structure: bonds 0.02 Å shorter moved one molecule's Hf 4f by 0.22 eV.", "substrate": {"about": "Its own lines are of a hole on one atom near the clean slab's middle, which is only 5 Å under its outermost atoms, moved by their initial-state shifts to the mean of that element's atoms there.", "binding_energy_eV": {"Si 2p3/2": {"r²SCAN": 105.53, "HSE06": 105.56, "PBEsol": 105.57}, "C 1s": {"r²SCAN": 287.81, "HSE06": 287.9, "PBEsol": 288.1}}, "standard_deviation_of_those_atoms'_levels_in_r²SCAN_eV": {"Si": 0.1, "C": 0.08}, "electronic_permittivity_in_the_slab's_middle_in_r²SCAN": 7.4, "change_of_the_vacuum_level_from_the_clean_face's_in_r²SCAN_eV": 0.05}, "lines": [{"line": "F 1s", "atom": "F1", "which_is": "F, bonded to Si of the surface", "atoms_like_it_with_itself": 1, "bond_lengths_ang": {"surface Si": [1.59]}, "height_over_the_clean_face's_outermost_heavy_atom_ang": 1.4, "binding_energy_eV": {"r²SCAN": 690.61, "HSE06": 690.49, "PBEsol": 690.61}, "shifts": [{"from": "free HF's F bonded to H", "eV": {"r²SCAN": -3.7, "HSE06": -3.82, "PBEsol": -3.7}, "initial-state_part_in_r²SCAN_eV": -0.24, "final-state_part_in_r²SCAN_eV": -3.46}], "in_r²SCAN": {"bader_charge_without_and_with_the_hole_e": [-0.86, -0.04], "species'_gain_of_bader_electrons_with_the_hole": 0.18, "correction_for_the_hole's_images_already_included_eV": 3.0}}, {"line": "Si 2p3/2", "atom": "Si2", "which_is": "surface Si bonded to 3 C, and to F of the species", "atoms_like_it_with_itself": 1, "bond_lengths_ang": {"C": [1.81, 1.87, 1.9], "species F": [1.59]}, "height_over_the_clean_face's_outermost_heavy_atom_ang": 0.0, "binding_energy_eV": {"r²SCAN": 105.97, "HSE06": 105.99, "PBEsol": 105.95}, "shifts": [{"from": "the substrate's own line", "eV": {"r²SCAN": 0.44, "HSE06": 0.43, "PBEsol": 0.38}, "initial-state_part_in_r²SCAN_eV": -0.07, "final-state_part_in_r²SCAN_eV": 0.51}], "in_r²SCAN": {"bader_charge_without_and_with_the_hole_e": [2.93, 2.25], "correction_for_the_hole's_images_already_included_eV": 2.78}}, {"line": "C 1s", "atom": "C3", "which_is": "surface C bonded to H and 3 Si", "atoms_like_it_with_itself": 1, "bond_lengths_ang": {"H": [1.1], "Si": [1.83, 1.87, 1.91]}, "height_over_the_clean_face's_outermost_heavy_atom_ang": 0.0, "binding_energy_eV": {"r²SCAN": 288.59, "HSE06": 288.66, "PBEsol": 288.77}, "shifts": [{"from": "the substrate's own line", "eV": {"r²SCAN": 0.78, "HSE06": 0.77, "PBEsol": 0.67}, "initial-state_part_in_r²SCAN_eV": 0.36, "final-state_part_in_r²SCAN_eV": 0.42}], "in_r²SCAN": {"bader_charge_without_and_with_the_hole_e": [-2.11, -2.04], "correction_for_the_hole's_images_already_included_eV": 2.78}}], "agreement_of_the_functionals": {"shifts_whose_sign_they_agree_on": 3, "shifts_whose_sign_they_disagree_on": 0, "their_mean_span": "0.10 eV, or 6% of the shifts' mean size"}, "clean_face's_top_atoms'_binding_energies_in_r²SCAN_eV": ["C bonded to 3 Si, 0.0 Å deep: 287.25", "Si bonded to 3 C, 0.3 Å deep: 105.29", "Si bonded to 4 C, 1.5 Å deep: 105.42", "C bonded to 4 Si, 1.5 Å deep: 287.97"], "structure": {"about": "In Å, with z along the outward normal. The atoms with lines are numbered, and the rest of the species and the slab's nearest atoms follow.", "cell_ang": [[10.652, 0.0, 0.0], [0.0, 10.068, 0.0], [0.0, 0.0, 21.0]], "atoms": ["F1 0.00 0.00 0.00", "Si2 -0.77 -0.41 -1.34", "C3 -0.71 -2.28 -1.37", "H -1.22 -2.69 -0.49", "C -2.46 0.24 -1.44", "Si 0.91 -3.07 -1.62", "C 0.16 0.18 -2.88", "Si -1.61 -2.95 -2.92", "Si -2.33 1.97 -1.61", "Si -3.37 -0.42 -2.87", "Si 0.16 -8.01 -2.85", "C 1.02 -4.79 -1.45", "C -3.36 -2.30 -2.91", "C -0.71 -2.33 -4.45", "C 1.95 -2.30 -2.91", "Si -0.73 -0.43 -4.44", "Si 1.92 -0.42 -2.88", "C -1.62 -4.83 -2.90", "C -0.75 -7.33 -1.37", "C 2.88 0.25 -1.46", "Si -0.55 -5.61 -1.60"]}, "run_times": ["the ground state of a slab in VASP, in PBEsol and then r²SCAN, with its answer to a field (114 atoms): 606 s on 16 vCPUs (Intel Xeon).", "the ground state of a slab in VASP, in PBEsol and then r²SCAN and then HSE06 (114 atoms): 797 s on 16 vCPUs (AMD EPYC).", "a core hole of a slab in VASP, in PBEsol and then r²SCAN, 3 runs (114 atoms): 202 to 369 s each on 16 vCPUs (AMD EPYC, Intel Xeon).", "a core hole of a slab in VASP, in PBEsol and then r²SCAN and then HSE06, 3 runs (114 atoms): 376 to 676 s each on 16 vCPUs (AMD EPYC, Intel Xeon)."]}